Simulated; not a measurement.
{"formula": "BaGeSi3O9", "space_group": "P-6c2", "property": "point defect", "of": {"defect": "Al on Ge's site"}, "method": {"name": "HSE06 supercell at one k-point, with the atoms held where r²SCAN left them after a search in PBEsol, and corrected for its size", "program": "VASP 6.6.1, with our DFT code for the band gap and the permittivities, and pydefect 0.10.1 for the correction", "known_error": "Only two deep acceptors' levels were checked, which were 0.06 and 0.13 eV deeper than measured; it binds localised holes less deeply than our study in r²SCAN, by up to 2 eV in the widest gaps."}, "notes": ["Charges from +1 to −1 were calculated, in a supercell of 84 atoms whose images lie 9.6 Å apart. There, at one mean-value k-point, away from Γ, VASP relaxed nine defect structures with PBEsol, and then, with r²SCAN, the best at each charge that the defect held. A relaxation stops, often at its first step in the second functional, once it is predicted to gain under 4 meV more in the first or 8 meV in the second, and that gain is counted. One that runs out of steps may have up to 50 meV left. The size correction (after Kumagai and Oba) uses a static permittivity of 7.6 to 8.5 by axis.", "Only the nearest neighbours are listed, so longer bonds may be left out.", "The remaining notes are on the crystal's structure and ground state.", "The gap in r²SCAN is typically 20 to 30% too narrow, by our tests."], "caution": "Some of these results are doubtful; see the notes after them.", "structure": {"cell": {"a": 6.599, "c": 9.572}, "sites": [["Ba", "2a", 0, 0, 0], ["Ge", "2c", "1/3", "2/3", 0], ["Si", "6k", 0.4529, 0.039, 0.25], ["O", "6k", 0.4075, 0.2635, 0.25], ["O", "12l", 0.1013, 0.4281, 0.1097]], "relaxed_in": "r²SCAN", "starting_structure": "a calculated one from the Materials Cloud three-dimensional crystals database, as copied in the data set Massive Atomic Diversity"}, "values": {"host_band_gap_eV": 6.0, "stable_charges": [0, -1], "further_charges_may_be_stable": true, "transition_levels": [{"charges": "0/-1", "above_valence_band_eV": 0.8, "below_conduction_band_eV": 5.2}]}, "ground_state": {"method": "r²SCAN", "program": "our DFT code", "energy_above_hull_meV_per_atom": 0, "magnetic_order": "none"}, "notes_on_the_results": {"notes": ["VASP then ran HSE06 on three of the defect's structures and on the perfect cell, with the atoms held. Those are the states that were stable in r²SCAN or might become so, and the hybrid hasn't tested any other charge. The valence-band top is the perfect cell's highest level, moved by r²SCAN's step from its k-point to the true top, and the gap of 6.0 eV is HSE06's by our DFT code.", "As the Fermi level rises through the gap, the defect's charge goes from 0 to −1. (0/−1) lies 0.80 eV above the valence-band top and 5.20 eV below the conduction-band bottom. No positive state was found to be stable in the gap (but no starting structure put a second hole into the first one's distortion).", "Counting from the valence-band top, the study from r²SCAN's energies, in the same gap, has (0/−1) at 1.70 eV. That study's energy at a charge of 0 isn't plain r²SCAN's, whose self-interaction tends to spread a carrier. The trapped hole's energy is taken from its orbital, as calculated in the same structure without that carrier.", "At a charge of −1, it has 6 O at 1.88 Å, where Ge had 6 O at 1.87 Å. At a charge of 0, with one unpaired electron and 63% of the atoms' spin on one O, it has 6 O at 1.82 to 1.97 Å, where Ge had 6 O at 1.87 Å.", "With self-interaction taken out, the study in r²SCAN traps a hole 1.70 eV from the valence-band top, at a charge of 0. Methods can differ by half an eV or more on such a carrier, even on one structure.", "At a charge of +1, r²SCAN's own state would be stable. It is left out, since this method can't put a further hole's energy on the same footing as the trapped first one's, so the defect may well turn positive.", "HSE06 often makes so wide a gap too narrow, by a few tenths of an eV or, in the widest, by over 2 eV, so levels may lie further from one edge or both than is given, and one just inside the true gap may be missed."]}, "run_times": {"this_property": ["Our DFT code, r²SCAN single point (28 atoms, 48 k-points): 13 s on 4 vCPUs (AMD EPYC).", "Our DFT code, HSE06 single point with band energies (28 atoms, 18 k-points, bands at 1 k-point): 77 s on 16 vCPUs (AMD EPYC).", "Our DFT code, r²SCAN single point with band energies (28 atoms, 75 k-points, bands at 4 k-points): 19 s on 4 vCPUs (AMD EPYC).", "Our DFT code, r²SCAN DFPT Γ-point phonons, permittivity and Born charges with their ground state (28 atoms, 48 k-points, further k-points of its own for the field's response): 85 s on 16 vCPUs (AMD EPYC).", "pydefect, finite-size charge corrections, 15 runs: 2 to 3 s each on 4 vCPUs, summing to 36 s.", "Its runs, timed or not, include those on the perfect crystal, and the semilocal search for the defect's structures."]}}